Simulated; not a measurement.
{"formula": "AcCdCr2O8", "space_group": "I-4m2", "property": "relaxed structure and formation energy", "method": {"name": "r²SCAN+U (U = 1 eV on Cr)", "program": "dft", "known_error": "On oxides and halides with a U in our tests, it missed measured formation enthalpies by 0.03 eV per atom and volumes by 1% on average."}, "notes": ["A learned potential took the relaxation's first steps, and DFT finished it. No distortion of lower symmetry was looked for, except any that an order of spins or orbitals brings, so the crystal may be unstable against one.", "The values with spin–orbit coupling rest on a further run, with no atom moved and the spins started along c. All the others leave it out.", "The hull is built from a list of measured and predicted phases of these elements, in the same method. Most of those were relaxed by a learned potential and then loosely by DFT, which in a few left the potential's cell as it was.", "The energies of the metals with a U, and of O₂, F₂ and Cl₂, each have a shift that is fitted to measured formation enthalpies.", "A label such as Cr1 counts that element's sites, in the structure's order.", "The formation energy is relative to hcp Cd, Cr's fitted energy, fcc Ac and O₂'s fitted energy.", "Our list of phases has no other structure of this formula, so none was compared.", "Actinium has no stable isotope, so this crystal is radioactive.", "Its gap is called direct or indirect in the zone of the magnetic cell, which is twice as large as the crystal's primitive cell and folds its bands.", "r²SCAN+U can choose the wrong magnetic order, or give one to a crystal that really has none."], "caution": "Some of these results are doubtful; see the notes after them.", "values": {"formation_energy_eV_per_atom": -2.161, "energy_above_hull_meV_per_atom": 70, "band_gap_eV": 0.28, "gap_is_direct": false, "least_direct_gap_eV": 0.4, "density_g_per_cm3": 5.27, "volume_Å3_per_atom": 15.01, "magnetic_order": "antiferromagnetic", "kind_of_order_is_decided_in_this_method": true, "net_moment_μB_per_formula_unit": 0.0, "formation_energy_with_spin_orbit_eV_per_atom": -2.16, "band_gap_with_spin_orbit_eV": 0.28, "dimensions_of_bonding": 3, "is_polar": false, "nearest_neighbours_Å": {"Cr–O": 1.65, "Ac–O": 2.48, "Cd–O": 2.49}, "neighbours": {"Cd": "8 O (4 at 2.49 and 4 at 2.54 Å) [distorted CdO₈ triangular dodecahedron]", "Cr1": "4 O at 1.69 Å [CrO₄ tetrahedron, angles 101 to 114°]", "Cr2": "4 O at 1.65 Å [CrO₄ tetrahedron]", "Ac": "8 O (4 at 2.48 and 4 at 2.61 Å)", "O1": "1 Cr at 1.69 Å, 1 Ac at 2.48 Å and 1 Cd at 2.54 Å", "O2": "1 Cr at 1.65 Å, 1 Cd at 2.49 Å and 1 Ac at 2.61 Å"}, "shortest_distances_of_other_pairs_Å": {"Cd–Cr": 3.25, "Cr–Ac": 3.25}, "lowest_mixture_of_other_formulas": [{"formula": "AcCrO4", "space_group": "P2_1/c", "share_of_atoms": 0.5, "formation_energy_eV_per_atom": -2.825, "structure_is_by_analogy": true}, {"formula": "CdCrO4", "space_group": "Cmcm", "share_of_atoms": 0.5, "formation_energy_eV_per_atom": -1.638, "structure_is_from": "the Materials Project"}], "energy_above_that_mixture_meV_per_atom": 70}, "structure": {"cell": {"a": 7.444, "c": 6.5}, "sites": [["Cd", "2a", 0, 0, 0], ["Cr", "2b", 0, 0, 0.5], ["Cr", "2c", 0, 0.5, 0.25], ["Ac", "2d", 0, 0.5, 0.75], ["O", "8i", 0.1752, 0, 0.3351], ["O", "8i", 0.3233, 0, 0.9026]], "relaxed_in": "r²SCAN+U (U = 1 eV on Cr)", "before_relaxation": {"source": "a calculated one from the Alexandria database", "space_group": "I-4m2", "cell": {"a": 7.567, "c": 6.539}, "sites": [["Cd", "2a", 0, 0, 0], ["Cr", "2b", 0, 0, 0.5], ["Cr", "2c", 0, 0.5, 0.25], ["Ac", "2d", 0, 0.5, 0.75], ["O", "8i", 0.1766, 0, 0.3335], ["O", "8i", 0.3248, 0, 0.9049]]}}, "notes_on_the_results": {"notes": ["Through its 8 O, Cd shares edges with 2 Cr and 4 Ac, and corners with 4 Cr. Through its 4 O, Cr1 shares edges with 2 Cd, and corners with 4 Ac. Through its 4 O, Cr2 shares edges with 2 Ac, and corners with 4 Cd. Through its 8 O, Ac shares edges with 4 Cd and 2 Cr, and corners with 4 Cr.", "Occupations of the d shells' natural orbitals, out of 1 for each spin, with U = 1 eV on Cr: Cr1, majority 0.90, 0.44, 0.42, 0.41 × 2 and minority 0.38 × 2, 0.36, 0.34, 0.26; Cr2, 0.45, 0.44 × 2, 0.43, 0.42 in both spins.", "The electrons with a U may settle in several states, and this is the lowest that a search found in this cell.", "In our tests on oxides of tetravalent or pentavalent Cr, so narrow a gap in r²SCAN with a U was typically a quarter of HSE06's. So it may be several times too narrow, though the only one that we could set against measurement was too wide."]}, "run_times": {"relaxation_and_ground_state": ["The learned potential PET-OMat, first guess at the structure, which DFT may not use (12 atoms): 8 s on 4 vCPUs (AMD EPYC).", "r²SCAN+U single point, 14 runs: from 26 s (12 atoms, 192 k-points, light settings) to 2.0 min (12 atoms, 256 k-points, spin-polarised, light settings) on 4 vCPUs (Intel Xeon), summing to 16 min.", "r²SCAN+U single point, 13 runs (spin-polarised): from 28 s (24 atoms, 108 k-points, light settings) to 5.0 min (24 atoms, 256 k-points) on 16 vCPUs, summing to 27 min.", "r²SCAN+U search for the lowest filling of the orbitals, 2 runs (spin-polarised, light settings): 51 s (24 atoms, 9 k-points) and 1.9 min (12 atoms, 3×3×3 k-mesh) on 4 vCPUs (Intel Xeon).", "r²SCAN+U relaxation, 2 runs (12 atoms, 6×6×6 k-mesh, 7 steps): 60 s and 1.9 min (spin-polarised) on 16 vCPUs (Intel Xeon).", "r²SCAN+U single point with band energies, 3 runs (24 atoms, spin-polarised): from 87 s (32 k-points, bands at 13 k-points) to 7.5 min (256 k-points, bands at 131 k-points) on 16 vCPUs (Intel Xeon), summing to 12 min.", "r²SCAN+U+SOC single point with band energies (24 atoms, 32 k-points, bands at 13 k-points): 6.0 min on 16 vCPUs (Intel Xeon).", "Together these used 14 vCPU-hours."]}}